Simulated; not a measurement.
{"formula": "Au3GeSb2", "space_group": "I4/mmm", "property": "Bader charges", "method": {"name": "r²SCAN, with Bader's analysis of the density", "program": "our DFT code", "known_error": "In our tests on over 100 crystals, our DFT code's and VASP's mean charges of an element differed by 0.01 e in the median, and by about 0.3 e at most, in perchlorates, where our DFT code's match a calculation with all the electrons."}, "notes": ["A Bader charge is not an oxidation state: in a salt it's usually smaller, and in an alloy it also counts how the atoms share the space.", "Our own script averages the atoms' charges, and gives any maximum of the density on a bond between two like atoms of a non-metal or metalloid to those atoms.", "Electrons between the atoms, as in an electride, count as an atom's unless the density has a maximum there.", "The values leave out spin–orbit coupling."], "structure": {"cell": {"a": 3.962, "c": 16.971}, "sites": [["Au", "2a", 0, 0, 0], ["Au", "4e", 0, 0, 0.3352], ["Ge", "2b", 0, 0, 0.5], ["Sb", "4e", 0, 0, 0.1604]], "relaxed_in": "r²SCAN", "starting_structure": "a calculated one from the Alexandria database"}, "values": {"mean_charges_e": {"Au": -0.55, "Ge": 0.5, "Sb": 0.57}, "mean_basin_volumes_Å3": {"Au": 23.8, "Ge": 18.0, "Sb": 21.9}}, "ground_state": {"method": "r²SCAN", "program": "our DFT code", "energy_above_hull_meV_per_atom": 92, "magnetic_order": "none"}, "notes_on_the_results": {"notes": ["The remaining notes are on the crystal's structure and ground state.", "The crystal's relaxation began in space group C2/m with 6 atoms in the primitive cell, and ended within 0.03 Å of the higher symmetry of space group I4/mmm."]}, "run_times": {"this_property": ["Our DFT code, r²SCAN single point with Bader charges (6 atoms, 648 k-points): 35 s on 4 vCPUs (AMD EPYC)."]}}